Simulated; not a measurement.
{"formula": "Y5Fe2In4", "space_group": "Pbam", "property": "relaxed structure and formation energy", "method": {"name": "r²SCAN", "program": "dft", "known_error": "On magnetic metals in our tests, it missed measured formation enthalpies by 0.08 eV per atom and volumes by 2% on average. Its competing phases and elements may have used any of our builds. Put on one zero, their energies agreed within 0.13 meV per atom in nine of ten, but about one magnetic run in fifty ended in another state."}, "notes": ["A learned potential took the relaxation's first steps, and DFT finished it. No distortion of lower symmetry was looked for, except any that an order of spins or orbitals brings, so the crystal may be unstable against one.", "The hull is built from a list of measured and predicted phases of these elements, in the same method. Most of those were relaxed by a learned potential and then loosely by DFT, which in a few left the potential's cell as it was.", "In our tests the cohesive energies of 22 transition metals missed by 0.4 eV per atom on average, and a compound carries its elements' errors in proportion.", "The states at the Fermi level are averaged over about 0.1 eV.", "A label such as Y1 counts that element's sites, in the structure's order.", "The formation energy is relative to hcp Y (ferromagnetic in r²SCAN, unlike the real metal; the moments lower that metal by about 40 meV per Y atom), ferromagnetic bcc Fe and tetragonal In.", "Our list of phases has no other structure of this formula, so none was compared.", "r²SCAN puts the magnetic metals Cr, Fe and Co too low in energy beside many of their compounds, so one that has been made can seem unstable, most of all where that element is among its competing phases. In our tests, the formation energies of CoSb, Co₂P, Zr₂Co, HfCo₂, FeGe, FeSi and Cr₃Si lay about 0.1 to 0.2 eV per atom above measured ones, but those of Pt's alloys with Cr or Fe (CrPt₃, FePt, FePt₃ and Fe₃Pt) lay about as far below.", "r²SCAN can give a metal moments that are too large, or that the real one lacks, and can choose the wrong order."], "caution": "Some of these results are doubtful; see the notes after them.", "values": {"formation_energy_eV_per_atom": -0.367, "energy_above_hull_meV_per_atom": 128, "cohesive_energy_eV_per_atom": 3.96, "band_gap_eV": 0.0, "states_at_fermi_level_per_eV_per_atom": 0.55, "unenhanced_sommerfeld_coefficient_mJ_per_K2_per_mol_of_atoms": 1.29, "density_g_per_cm3": 6.33, "volume_Å3_per_atom": 24.21, "magnetic_order": "antiferromagnetic", "kind_of_order_is_decided_in_this_method": false, "net_moment_μB_per_formula_unit": 0.0, "dimensions_of_bonding": 3, "is_polar": false, "nearest_neighbours_Å": {"Fe–In": 2.8, "Y–Fe": 2.9, "Y–In": 3.19}, "neighbours": {"Y1": "8 In (4 at 3.23 and 4 at 3.40 Å) and 4 Y (2 at 3.43 and 2 at 3.66 Å) [cuboctahedron]", "Y2": "2 Fe at 2.90 Å, 6 In (2 at 3.19, 2 at 3.25 and 2 at 3.39 Å) and 5 Y at 3.43 to 3.76 Å", "Y3": "4 Fe at 2.94 Å, 6 In (2 at 3.27, 2 at 3.32 and 2 at 3.37 Å) and 3 Y (2 at 3.66 and 1 at 3.76 Å)", "Fe": "3 In (1 at 2.80, 1 at 3.00 and 1 at 3.27 Å) and 6 Y (2 at 2.90 and 4 at 2.94 Å)", "In1": "2 Fe at 2.80 and 3.27 Å, 8 Y at 3.25 to 3.40 Å and 1 In at 3.42 Å", "In2": "1 Fe at 3.00 Å, 8 Y at 3.19 to 3.39 Å and 3 In (1 at 3.42 and 2 at 3.66 Å)"}, "shortest_distances_of_other_pairs_Å": {"Fe–Fe": 3.66}, "lowest_mixture_of_other_formulas": [{"formula": "Y3In2", "space_group": "I4/mcm", "share_of_atoms": 0.455, "formation_energy_eV_per_atom": -0.592, "structure_is_by_analogy": true}, {"formula": "YIn", "space_group": "Cmcm", "share_of_atoms": 0.364, "formation_energy_eV_per_atom": -0.621, "structure_is_by_analogy": true}, {"formula": "Fe", "share_of_atoms": 0.182}], "energy_above_that_mixture_meV_per_atom": 128}, "structure": {"cell": {"a": 8.031, "b": 18.139, "c": 3.655}, "sites": [["Y", "2a", 0, 0, 0], ["Y", "4g", 0.1169, 0.4161, 0], ["Y", "4g", 0.2352, 0.2157, 0], ["Fe", "4h", 0.0204, 0.2997, 0.5], ["In", "4h", 0.0871, 0.8469, 0.5], ["In", "4h", 0.2061, 0.5686, 0.5]], "relaxed_in": "r²SCAN", "before_relaxation": {"source": "a guess, made by putting other elements into a known structure and scaling its cell", "space_group": "Pbam", "cell": {"a": 7.963, "b": 17.94, "c": 3.611}, "sites": [["Y", "2a", 0, 0, 0], ["Y", "4g", 0.1164, 0.4132, 0], ["Y", "4g", 0.2449, 0.2216, 0], ["Fe", "4h", 0.0241, 0.3044, 0.5], ["In", "4h", 0.0725, 0.8478, 0.5], ["In", "4h", 0.2074, 0.5703, 0.5]]}}, "notes_on_the_results": {"notes": ["The YIn in the mixture lies 17 meV per atom below a measured form, which is in space group Pm-3m (COD 1539397).", "The magnetic order is undecided, since the lowest states are too close to rank with confidence."]}, "run_times": {"relaxation_and_ground_state": ["The learned potential PET-OMat, first guess at the structure, which DFT may not use (22 atoms): 8 s on 4 vCPUs (Intel Xeon).", "r²SCAN single point (22 atoms, 20 k-points, spin-polarised): 92 s on 4 vCPUs (Intel Xeon).", "r²SCAN single point, 18 runs: from 14 s (22 atoms, 96 k-points, light settings) to 7.2 min (88 atoms, 32 k-points, spin-polarised, light settings) on 16 vCPUs, summing to 33 min.", "r²SCAN relaxation, with its SCF unconverged (22 atoms, 72 k-points, spin-polarised, 1 step): 7.5 min on 16 vCPUs (Intel Xeon).", "r²SCAN relaxation (22 atoms, 72 k-points, spin-polarised, 9 steps): 65 min on 16 vCPUs (Intel Xeon).", "r²SCAN single point with band energies (22 atoms, 180 k-points, bands at 118 k-points, spin-polarised): 4.8 min on 16 vCPUs (Intel Xeon).", "Together these used 30 vCPU-hours."]}}